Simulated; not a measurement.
{"formula": "LaPdSn2", "space_group": "P2_1/m", "property": "electric field gradients and quadrupole couplings", "method": {"name": "r²SCAN", "program": "our DFT code", "known_error": "In our tests on 74 crystals, 83 quadrupole couplings of various elements lay typically 10% from the measured ones, and within 25% four times in five, though small ones can be far off."}, "notes": ["The gradients are for atoms at rest. Vzz is the tensor's principal value of largest size. A coupling is the size of eQVzz/h, for the isotope's tabulated quadrupole moment Q (Stone, IAEA, INDC(NDS)-0833, 2021). A site's number counts its element's sites in the structure's order.", "Spin–orbit coupling is left out, which can move the gradients at and beside Sn. In our tests it moved some heavy elements' by next to nothing, and Bi's in Bi₂Se₃ by over half.", "The gradient at Pd is what is left of large parts that cancel. In our repeats of gradients over 0.3 × 10²¹ V/m² that passed our other checks, our DFT code's and VASP's sizes differed by over a quarter at 3 of 36 sites of Pd and 12 of 55 of Pt."], "caution": "Some of these results are doubtful; see the notes after them.", "structure": {"cell": {"a": 4.605, "b": 4.603, "c": 9.803, "beta": 102.52}, "sites": [["La", "2e", 0.1327, 0.25, 0.2201], ["Pd", "2e", 0.3311, 0.25, 0.6478], ["Sn", "2e", 0.3866, 0.25, 0.9186], ["Sn", "2e", 0.7587, 0.25, 0.4992]], "relaxed_in": "r²SCAN", "starting_structure": "a calculated one from the Alexandria database"}, "values": {"sites": {"La": {"Vzz_1e21_V_per_m2": 5.0, "asymmetry": 0.38, "Vzz_axis": "at 58° to its shortest bond (to Sn)", "isotope": "139La", "quadrupole_coupling_size_MHz": 24.9, "highest_NQR_line_MHz": 5.25}, "Pd": {"Vzz_1e21_V_per_m2": -1.54, "asymmetry": 0.09, "isotope": "105Pd", "quadrupole_coupling_size_MHz": 24.6, "highest_NQR_line_MHz": 7.38}, "Sn1": {"Vzz_1e21_V_per_m2": -13.6, "asymmetry": 0.4}, "Sn2": {"Vzz_1e21_V_per_m2": -15.5, "asymmetry": 0.08}}}, "ground_state": {"method": "r²SCAN", "program": "our DFT code", "energy_above_hull_meV_per_atom": 0, "magnetic_order": "none"}, "notes_on_the_results": {"notes": ["At Pd, Sn1 and Sn2, a coarser mesh of k-points may change the gradient by up to a quarter, or by 0.04 × 10²¹ V/m² where it is small."]}, "run_times": {"this_property": ["Our DFT code, r²SCAN single point with electric field gradients, 2 runs (8 atoms): 14 s (968 k-points) and 23 s (1,890 k-points) on 16 vCPUs (AMD EPYC)."]}}